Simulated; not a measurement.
{"material": "Sr(111) on SrO-ended SrTiO₃(001) (cubic perovskite structure)", "family": "metal films on ceramics with which they would react", "design": {"metal": "Sr(111)", "substrate": "SrTiO3(001):SrO"}, "interface": "Sr(111) on SrO-ended SrTiO₃(001) (cubic perovskite structure)", "metal_structure": "fcc", "model": "A clean film on a clean face, at 0 K. It is strained to a common cell with at least six of its atoms to a layer, and never to a smaller one or a multiple of that, even where the two lattices match, so it usually meets the face at many different sites. The work of adhesion is the work to part them, or twice the metal's surface energy if that is less. The contact angle follows from it by the Young–Dupré equation.", "method": "r²SCAN+rVV10 with PAW at 450 eV, in the DFT code. The learned potential PET-MAD searched for the face's reconstruction and the film's placing, and DFT relaxed the lowest that it found, with the ceramic's lower half held and the film's outer layers rigid. There is no dipole correction. Each material's crystal and surface energy, and an insulator's band edges, were calculated once beforehand, and aren't among this design's timed runs.", "check_against_measurements": {"summary": "This method failed its check. On 45 pairs that would react, changes in the work of adhesion were 1.3 J/m² from those of liquid drops, mostly read at second hand, where 0.45 was allowed and predicting none gives 0.94. Under half of the large changes had the right sign. The drops' works were divided by 0.78, for temperature. A real drop lies on the products of its reaction, while this film lies on the unreacted crystal. The angle was not scored, and the height and any barrier are unchecked.", "properties": {}}, "known_limit": "The work to part is the strained film's, while the metal's surface energy is the unstrained one. The contact angle, the cap on the work of adhesion and any interface energy therefore mix the two, and may be biased where the strain changes the film's area by over 5%, as it does in this cell. The size of that bias wasn't calculated.", "warnings": ["A barrier below about 1 eV may be no barrier at all, since r²SCAN's Fermi level stops near its own conduction edge, which lies up to 0.8 eV below HSE06's.", "There is no Hubbard U, and no spin unless the metal is a magnet, so electrons that pass to the oxide's cations are poorly described."], "caution": "Some of these results are doubtful; see the notes after them.", "work_of_adhesion_J_per_m2": 0.86, "work_to_part_J_per_m2": 0.89, "work_to_part_before_sides_relax_J_per_m2": 1.42, "work_to_part_by_PET_MAD_J_per_m2": 0.61, "given_back_as_sides_relax_J_per_m2": {"film": 0.19, "ceramic": 0.33}, "contact_angle_degrees": 0, "metal_surface_energy_J_per_m2": 0.43, "ceramic_surface_energy_mean_of_both_faces_J_per_m2": 1.43, "first_layer_above_highest_ceramic_atom_angstrom": 2.35, "first_layer_to_nearest_ceramic_atom": {"Sr–Sr": {"least_angstrom": 3.7, "mean_angstrom": 3.76, "film_atoms": 7, "film_atoms_near_the_least": 7, "near_means_within_angstrom": 0.35}, "Sr–O": {"least_angstrom": 2.36, "mean_angstrom": 2.37, "film_atoms": 7, "film_atoms_near_the_least": 7, "near_means_within_angstrom": 0.35}, "Sr–Ti": {"least_angstrom": 4.44, "mean_angstrom": 4.45, "film_atoms": 7, "film_atoms_near_the_least": 7, "near_means_within_angstrom": 0.35}}, "in_the_top_angstrom_of_a_cell_of_the_bare_face": "1 O and 1 Sr", "area_angstrom2": 121.5, "film_principal_strains": [0.0491, 0.0384], "angle_as_laid_between_film_shortest_in_plane_bond_and_face_shortest_repeat_degrees": 0.0, "k_mesh": [4, 2, 1], "electron_barrier_with_HSE06_edges_eV": 0.14, "ceramic_HSE06_gap_on_its_mesh_eV": 3.36, "barrier_range_over_the_middle_atoms_eV": 0.46, "barrier_definition": "The bulk's HSE06 conduction edge, lined up on the electrostatic potential at the slab's middle atoms, less the slab's r²SCAN+rVV10 Fermi level. The range is the span of those atoms' line-ups. That span is between single sites of a thin, relaxed slab, and isn't the mean's error. In 173 test designs the innermost atoms alone moved the mean by at most about 0.25 eV.", "bulk_HSE06_and_r2SCAN_edges_seconds_on_16_CPUs": 19, "registry": "Every atom of the first layer ends atop one O of the ceramic, within 0.30 Å sideways.", "structure_relaxed_by_PET_MAD": {"cell_angstrom": [[-7.794, 0.0, 0.0], [-3.897, -15.588, 0.0], [0.0, 0.0, 33.6]], "elements": ["Sr", "Sr", "Sr", "Sr", "Sr", "Sr", "Sr", "Sr", "O", "O", "O", "O", "O", "O", "O", "O", "Ti", "Ti", "Ti", "Ti", "Ti", "Ti", "Ti", "Ti", "O", "O", "O", "O", "O", "O", "O", "O", "O", "O", "O", "O", "O", "O", "O", "O", "Sr", "Sr", "Sr", "Sr", "Sr", "Sr", "Sr", "Sr", "O", "O", "O", "O", "O", "O", "O", "O", "Ti", "Ti", "Ti", "Ti", "Ti", "Ti", "Ti", "Ti", "O", "O", "O", "O", "O", "O", "O", "O", "O", "O", "O", "O", "O", "O", "O", "O", "Sr", "Sr", "Sr", "Sr", "Sr", "Sr", "Sr", "Sr", "O", "O", "O", "O", "O", "O", "O", "O", "Ti", "Ti", "Ti", "Ti", "Ti", "Ti", "Ti", "Ti", "O", "O", "O", "O", "O", "O", "O", "O", "O", "O", "O", "O", "O", "O", "O", "O", "Sr", "Sr", "Sr", "Sr", "Sr", "Sr", "Sr", "Sr", "Sr", "Sr", "Sr", "Sr", "Sr", "Sr", "Sr", "Sr", "Sr", "Sr", "Sr", "Sr", "Sr", "Sr", "Sr", "Sr", "Sr", "Sr", "Sr", "Sr"], "positions_angstrom": [[-7.801, -11.706, 15.042], [-7.803, -7.771, 15.048], [-7.801, -3.844, 15.039], [-3.907, -11.71, 15.048], [-3.91, -7.775, 15.045], [-3.877, -3.863, 14.996], [-3.875, -0.03, 14.994], [-7.796, -0.049, 15.037], [-5.854, -13.766, 15.409], [-5.849, -9.758, 15.408], [-5.85, -5.863, 15.387], [-9.74, -13.619, 15.383], [-9.747, -9.731, 15.407], [-1.959, -5.723, 15.409], [-1.965, -1.951, 15.187], [-5.778, -1.948, 15.403], [-5.846, -13.653, 13.314], [-5.854, -9.744, 13.339], [-5.854, -5.84, 13.328], [-9.748, -13.641, 13.327], [-9.752, -9.738, 13.34], [-1.95, -5.83, 13.315], [-1.945, -1.947, 13.322], [-5.839, -1.947, 13.28], [-7.793, -13.642, 13.351], [-7.796, -9.743, 13.37], [-7.796, -5.838, 13.366], [-3.897, -13.645, 13.367], [-3.9, -9.74, 13.37], [-3.898, -5.841, 13.354], [-3.906, -1.948, 13.266], [-7.769, -1.948, 13.321], [-5.845, -11.703, 13.393], [-5.85, -7.798, 13.361], [-5.847, -3.895, 13.357], [-9.747, -11.687, 13.359], [-9.743, -7.783, 13.395], [-1.941, -3.904, 13.268], [-1.94, 0.007, 13.269], [-5.846, -0.001, 13.358], [-7.798, -11.69, 11.275], [-7.797, -7.795, 11.273], [-7.807, -3.891, 11.262], [-3.899, -11.688, 11.273], [-3.901, -7.793, 11.275], [-3.886, -3.892, 11.258], [-3.886, -0.004, 11.258], [-0.012, -0.005, 11.262], [-5.842, -13.612, 11.387], [-5.847, -9.757, 11.4], [-5.85, -5.851, 11.392], [-9.746, -13.635, 11.391], [-9.744, -9.729, 11.4], [-1.947, -5.876, 11.387], [-1.932, -1.949, 11.334], [-5.853, -1.949, 11.375], [-5.846, -13.64, 9.406], [-5.846, -9.743, 9.406], [-5.846, -5.846, 9.406], [-9.743, -13.64, 9.406], [-9.743, -9.743, 9.406], [-1.949, -5.846, 9.406], [-1.949, -1.948, 9.406], [-5.846, -1.948, 9.406], [-7.794, -13.64, 9.406], [-7.794, -9.743, 9.406], [-7.794, -5.846, 9.406], [-3.897, -13.64, 9.406], [-3.897, -9.743, 9.406], [-3.897, -5.846, 9.406], [-3.897, -1.948, 9.406], [-7.794, -1.948, 9.406], [-5.846, -11.691, 9.406], [-5.846, -7.794, 9.406], [-5.846, -3.897, 9.406], [-9.743, -11.691, 9.406], [-1.949, -7.794, 9.406], [-1.949, -3.897, 9.406], [-1.949, 0.0, 9.406], [-5.846, 0.0, 9.406], [-7.781, -11.676, 7.338], [-7.781, -7.779, 7.338], [-7.781, -3.882, 7.338], [-3.884, -11.676, 7.338], [-3.884, -7.779, 7.338], [-3.884, -3.882, 7.338], [-7.781, -15.573, 7.338], [-11.678, -15.573, 7.338], [-5.857, -13.649, 7.431], [-5.857, -9.752, 7.431], [-5.857, -5.855, 7.431], [-9.754, -13.649, 7.431], [-9.754, -9.752, 7.431], [-1.96, -5.855, 7.431], [-1.96, -1.958, 7.431], [-5.857, -1.958, 7.431], [-5.798, -13.591, 5.595], [-5.798, -9.694, 5.595], [-5.798, -5.797, 5.595], [-9.695, -13.591, 5.595], [-9.695, -9.694, 5.595], [-1.901, -5.797, 5.595], [-1.901, -1.9, 5.595], [-5.798, -1.9, 5.595], [-7.84, -13.677, 5.501], [-7.84, -9.78, 5.501], [-7.84, -5.883, 5.501], [-3.943, -13.677, 5.501], [-3.943, -9.78, 5.501], [-3.943, -5.883, 5.501], [-3.943, -1.986, 5.501], [-7.84, -1.986, 5.501], [-5.888, -11.732, 5.5], [-5.888, -7.834, 5.5], [-5.888, -3.938, 5.5], [-9.785, -11.732, 5.5], [-1.991, -7.834, 5.5], [-1.991, -3.938, 5.5], [-1.991, -0.04, 5.5], [-5.888, -0.04, 5.5], [-5.87, -9.898, 17.794], [-9.768, -9.598, 17.791], [-5.88, -5.902, 17.771], [-5.919, -14.059, 17.805], [-9.754, -13.565, 17.759], [-13.733, -21.051, 17.805], [-9.396, -17.536, 17.772], [-8.009, -11.079, 21.147], [-4.116, -8.468, 21.155], [-8.038, -6.649, 21.187], [-8.146, -15.381, 21.196], [-11.929, -12.906, 21.19], [-8.156, -19.756, 21.202], [-12.157, -17.609, 20.855], [-10.605, -10.894, 24.598], [-6.708, -8.668, 24.598], [-2.811, -6.441, 24.598], [-10.605, -15.348, 24.598], [-6.708, -13.121, 24.598], [-10.605, -19.802, 24.598], [-6.708, -17.575, 24.598], [-5.409, -10.894, 28.1], [-9.306, -8.668, 28.1], [-5.409, -6.441, 28.1], [-5.409, -15.348, 28.1], [-9.306, -13.121, 28.1], [-13.203, -19.802, 28.1], [-9.306, -17.575, 28.1]]}, "structure_relaxed_by_DFT": {"cell_angstrom": [[-7.794, 0.0, 0.0], [-3.897, -15.588, 0.0], [0.0, 0.0, 33.6]], "elements": ["Sr", "Sr", "Sr", "Sr", "Sr", "Sr", "Sr", "Sr", "O", "O", "O", "O", "O", "O", "O", "O", "Ti", "Ti", "Ti", "Ti", "Ti", "Ti", "Ti", "Ti", "O", "O", "O", "O", "O", "O", "O", "O", "O", "O", "O", "O", "O", "O", "O", "O", "Sr", "Sr", "Sr", "Sr", "Sr", "Sr", "Sr", "Sr", "O", "O", "O", "O", "O", "O", "O", "O", "Ti", "Ti", "Ti", "Ti", "Ti", "Ti", "Ti", "Ti", "O", "O", "O", "O", "O", "O", "O", "O", "O", "O", "O", "O", "O", "O", "O", "O", "Sr", "Sr", "Sr", "Sr", "Sr", "Sr", "Sr", "Sr", "O", "O", "O", "O", "O", "O", "O", "O", "Ti", "Ti", "Ti", "Ti", "Ti", "Ti", "Ti", "Ti", "O", "O", "O", "O", "O", "O", "O", "O", "O", "O", "O", "O", "O", "O", "O", "O", "Sr", "Sr", "Sr", "Sr", "Sr", "Sr", "Sr", "Sr", "Sr", "Sr", "Sr", "Sr", "Sr", "Sr", "Sr", "Sr", "Sr", "Sr", "Sr", "Sr", "Sr", "Sr", "Sr", "Sr", "Sr", "Sr", "Sr", "Sr"], "positions_angstrom": [[-7.798, -11.705, 15.001], [-7.789, -7.784, 15.002], [-7.796, -3.851, 15.007], [-3.892, -11.708, 15.003], [-3.899, -7.787, 15.001], [-3.872, -3.864, 14.968], [-3.873, -0.039, 14.968], [-7.798, -0.051, 15.006], [-5.849, -13.756, 15.388], [-5.845, -9.768, 15.385], [-5.844, -5.876, 15.378], [-9.745, -13.616, 15.38], [-9.742, -9.721, 15.387], [-1.95, -5.732, 15.388], [-1.965, -1.951, 15.183], [-5.797, -1.952, 15.385], [-5.839, -13.657, 13.294], [-5.843, -9.749, 13.307], [-5.843, -5.844, 13.304], [-9.741, -13.648, 13.305], [-9.74, -9.742, 13.306], [-1.941, -5.834, 13.294], [-1.942, -1.952, 13.313], [-5.837, -1.952, 13.267], [-7.794, -13.648, 13.336], [-7.795, -9.746, 13.339], [-7.794, -5.84, 13.343], [-3.897, -13.65, 13.343], [-3.898, -9.744, 13.339], [-3.896, -5.842, 13.335], [-3.906, -1.951, 13.253], [-7.773, -1.951, 13.296], [-5.844, -11.705, 13.36], [-5.847, -7.801, 13.335], [-5.845, -3.897, 13.341], [-9.744, -11.688, 13.336], [-9.74, -7.784, 13.36], [-1.941, -3.904, 13.252], [-1.941, 0.004, 13.253], [-5.846, -0.004, 13.342], [-7.793, -11.694, 11.271], [-7.793, -7.794, 11.27], [-7.804, -3.891, 11.264], [-3.896, -11.693, 11.27], [-3.896, -7.793, 11.271], [-3.883, -3.892, 11.26], [-3.883, -0.008, 11.26], [-0.01, -0.008, 11.264], [-5.844, -13.616, 11.364], [-5.846, -9.757, 11.375], [-5.847, -5.85, 11.373], [-9.744, -13.637, 11.373], [-9.743, -9.731, 11.375], [-1.946, -5.872, 11.364], [-1.937, -1.949, 11.315], [-5.852, -1.95, 11.355], [-5.846, -13.64, 9.406], [-5.846, -9.743, 9.406], [-5.846, -5.846, 9.406], [-9.743, -13.64, 9.406], [-9.743, -9.743, 9.406], [-1.949, -5.846, 9.406], [-1.949, -1.948, 9.406], [-5.846, -1.948, 9.406], [-7.794, -13.64, 9.406], [-7.794, -9.743, 9.406], [-7.794, -5.846, 9.406], [-3.897, -13.64, 9.406], [-3.897, -9.743, 9.406], [-3.897, -5.846, 9.406], [-3.897, -1.948, 9.406], [-7.794, -1.948, 9.406], [-5.846, -11.691, 9.406], [-5.846, -7.794, 9.406], [-5.846, -3.897, 9.406], [-9.743, -11.691, 9.406], [-1.949, -7.794, 9.406], [-1.949, -3.897, 9.406], [-1.949, 0.0, 9.406], [-5.846, 0.0, 9.406], [-7.781, -11.676, 7.338], [-7.781, -7.779, 7.338], [-7.781, -3.882, 7.338], [-3.884, -11.676, 7.338], [-3.884, -7.779, 7.338], [-3.884, -3.882, 7.338], [-7.781, -15.573, 7.338], [-11.678, -15.573, 7.338], [-5.857, -13.649, 7.431], [-5.857, -9.752, 7.431], [-5.857, -5.855, 7.431], [-9.754, -13.649, 7.431], [-9.754, -9.752, 7.431], [-1.96, -5.855, 7.431], [-1.96, -1.958, 7.431], [-5.857, -1.958, 7.431], [-5.798, -13.591, 5.595], [-5.798, -9.694, 5.595], [-5.798, -5.797, 5.595], [-9.695, -13.591, 5.595], [-9.695, -9.694, 5.595], [-1.901, -5.797, 5.595], [-1.901, -1.9, 5.595], [-5.798, -1.9, 5.595], [-7.84, -13.677, 5.501], [-7.84, -9.78, 5.501], [-7.84, -5.883, 5.501], [-3.943, -13.677, 5.501], [-3.943, -9.78, 5.501], [-3.943, -5.883, 5.501], [-3.943, -1.986, 5.501], [-7.84, -1.986, 5.501], [-5.888, -11.732, 5.5], [-5.888, -7.834, 5.5], [-5.888, -3.938, 5.5], [-9.785, -11.732, 5.5], [-1.991, -7.834, 5.5], [-1.991, -3.938, 5.5], [-1.991, -0.04, 5.5], [-5.888, -0.04, 5.5], [-5.841, -9.965, 17.742], [-9.737, -9.53, 17.744], [-5.844, -5.997, 17.738], [-5.9, -14.05, 17.739], [-9.748, -13.507, 17.744], [-13.687, -21.026, 17.74], [-9.444, -17.544, 17.734], [-8.004, -11.043, 21.12], [-4.112, -8.495, 21.126], [-8.044, -6.609, 21.164], [-8.156, -15.36, 21.167], [-11.939, -12.933, 21.17], [-8.161, -19.761, 21.167], [-12.176, -17.552, 20.792], [-10.625, -10.894, 24.545], [-6.728, -8.667, 24.545], [-2.831, -6.44, 24.545], [-10.625, -15.348, 24.545], [-6.728, -13.121, 24.545], [-10.625, -19.801, 24.545], [-6.728, -17.574, 24.545], [-5.429, -10.894, 28.047], [-9.326, -8.667, 28.047], [-5.429, -6.44, 28.047], [-5.429, -15.348, 28.047], [-9.326, -13.121, 28.047], [-13.223, -19.802, 28.047], [-9.326, -17.575, 28.047]]}, "work_of_adhesion_is_capped": "The calculated work to part is larger than the metal's own work of cohesion, so the work of adhesion is the latter. The work to part is the interface's, and a margin of under about 0.1 J/m² doesn't settle which would break first.", "notes_on_the_results": {"warnings": ["The first layer's atoms have moved sideways against one another by 0.9 Å in rms, so that layer has turned or rearranged under the rest of the film, and the results are for that structure. In PET-MAD this placing takes 0.61 J/m² to part, against a median of 0.61 for all 16.", "By PET-MAD's energies of known phases, these two would react, by 0.10 eV an atom. This is their contact before any new phase has grown."]}, "run_times": ["search of a film's placings with PET-MAD (148 atoms): 262 s on 16 vCPUs (AMD EPYC).", "r²SCAN+rVV10 relaxation of a slab, 5 runs (28 to 148 atoms): 22 to 1,919 s each on 16 vCPUs (AMD EPYC, Intel Xeon).", "r²SCAN+rVV10 levels of a slab (148 atoms): 170 s on 16 vCPUs (Intel Xeon)."]}